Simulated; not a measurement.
{"formula": "LaMnRhP2", "space_group": "I-4m2", "property": "altermagnetism and spin splitting", "method": {"name": "r²SCAN", "program": "dft", "known_error": "Its classing of a given order agreed with a second analysis for all 137 antiferromagnets in our tests, so it is as sure as the calculated order and structure."}, "notes": ["These values belong to the calculated collinear order, which may well not be the real one, and another order would have others.", "The remaining notes are on the crystal's structure and ground state.", "r²SCAN can give a metal moments that are too large, or that the real one lacks, and can choose the wrong order."], "caution": "The crystal's structure or ground state is in some doubt; see the notes after the results.", "structure": {"cell": {"a": 3.95, "c": 11.455}, "sites": [["La", "2a", 0, 0, 0], ["Mn", "2c", 0, 0.5, 0.25], ["Rh", "2d", 0, 0.5, 0.75], ["P", "4e", 0, 0, 0.3659]], "relaxed_in": "r²SCAN", "starting_structure": "a calculated one from the Alexandria database"}, "values": {"is_altermagnet": false, "largest_spin_moment_within_a_sphere_μB": 3.35}, "ground_state": {"method": "r²SCAN", "program": "dft", "energy_above_hull_meV_per_atom": 70, "magnetic_order": "antiferromagnetic"}, "notes_on_the_results": {"notes": ["In the calculated order, spins are opposed in 3/4 of the Mn–Mn pairs at 3.95 Å and in half at 5.59 Å. The real crystal's pattern can be another.", "It isn't an altermagnet, since a translation takes one spin's atoms to the other's, which makes the two spins' bands the same at every k-point. None of the orders that were searched is one.", "The remaining notes are on the crystal's structure and ground state.", "In its magnetic order, a distortion shifts atoms by up to 0.06 Å, which is averaged out in the structure that is given."]}}